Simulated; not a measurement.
{"formula": "Ba3Ag2In9", "space_group": "Immm", "property": "Bader charges", "method": {"name": "r²SCAN, with Bader's analysis of the density", "program": "our DFT code", "known_error": "In our tests on over 100 crystals, our DFT code's and VASP's mean charges of an element differed by 0.01 e in the median, and by about 0.3 e at most, in perchlorates, where our DFT code's match a calculation with all the electrons."}, "notes": ["Sites are numbered by element in the order of the structure's list, and are given only where an element's atoms differ by 0.05 e or more.", "A Bader charge is not an oxidation state: in a salt it's usually smaller, and in an alloy it also counts how the atoms share the space.", "Our own script averages the atoms' charges, and gives any maximum of the density on a bond between two like atoms of a non-metal or metalloid to those atoms.", "Electrons between the atoms, as in an electride, count as an atom's unless the density has a maximum there."], "structure": {"cell": {"a": 5.003, "b": 10.893, "c": 14.534}, "sites": [["Ba", "2a", 0, 0, 0], ["Ba", "4i", 0, 0, 0.3057], ["Ag", "4h", 0, 0.1977, 0.5], ["In", "2d", 0.5, 0, 0.5], ["In", "8l", 0, 0.2805, 0.1394], ["In", "8l", 0, 0.3631, 0.3429]], "relaxed_in": "r²SCAN", "starting_structure": "a calculated one from the Alexandria database"}, "values": {"mean_charges_e": {"Ba": 1.19, "Ag": -0.41, "In": -0.31}, "charges_of_unlike_sites_e": {"In1": -0.2, "In2": -0.28, "In3": -0.36}, "mean_basin_volumes_Å3": {"Ba": 28.0, "Ag": 25.4, "In": 29.0}}, "ground_state": {"method": "r²SCAN", "program": "our DFT code", "energy_above_hull_meV_per_atom": 38, "magnetic_order": "none"}, "run_times": {"this_property": ["Our DFT code, r²SCAN single point with Bader charges (14 atoms, 288 k-points): 19 s on 16 vCPUs (AMD EPYC)."]}}